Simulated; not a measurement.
{"formula": "Mn3Al2Si3O12", "space_group": "Ia-3d", "property": "relaxed structure and formation energy", "method": {"name": "r²SCAN+U (U = 1.7 eV on Mn)", "program": "dft", "known_error": "On oxides and halides with a U in our tests, it missed measured formation enthalpies by 0.03 eV per atom and volumes by 1% on average. Its competing phases and elements may have used one too. Put on one zero, their energies agreed within 0.13 meV per atom in nine of ten, but about one magnetic run in fifty ended in another state."}, "notes": ["A learned potential took the relaxation's first steps, and DFT finished it. No distortion of lower symmetry was looked for, except any that an order of spins or orbitals brings, so the crystal may be unstable against one.", "The hull is built from a list of measured and predicted phases of these elements, in the same method. Most of those were relaxed by a learned potential and then loosely by DFT, which in a few left the potential's cell as it was.", "The energies of the metals with a U, and of O₂, F₂ and Cl₂, each have a shift that is fitted to measured formation enthalpies.", "Our list of phases has no other structure of this formula, so none was compared.", "In our tests on oxides of divalent Mn or Ni, the gap in r²SCAN with a U was mostly too narrow, by up to 1.8 eV.", "r²SCAN+U can choose the wrong magnetic order, or give one to a crystal that really has none."], "caution": "Some of these results are doubtful; see the notes after them.", "values": {"formation_energy_eV_per_atom": -2.903, "energy_above_hull_meV_per_atom": 0, "band_gap_eV": 4.39, "gap_is_direct": false, "least_direct_gap_eV": 4.45, "density_g_per_cm3": 4.19, "volume_Å3_per_atom": 9.81, "magnetic_order": "antiferromagnetic", "kind_of_order_is_decided_in_this_method": false, "net_moment_μB_per_formula_unit": 0.0, "dimensions_of_bonding": 3, "is_polar": false, "nearest_neighbours_Å": {"Si–O": 1.64, "Al–O": 1.9, "Mn–O": 2.25}, "neighbours": {"Mn": "8 O (4 at 2.25 and 4 at 2.41 Å)", "Al": "6 O at 1.90 Å [AlO₆ octahedron]", "Si": "4 O at 1.64 Å [SiO₄ tetrahedron, angles 101 to 114°]", "O": "1 Si at 1.64 Å, 1 Al at 1.90 Å (Si–O–Al 133°) and 2 Mn at 2.25 and 2.41 Å"}, "shortest_distances_of_other_pairs_Å": {"Mn–Si": 2.91, "Mn–Al": 3.25, "Al–Si": 3.25, "Mn–Mn": 3.56, "Si–Si": 3.56}, "lowest_mixture_of_other_formulas": [{"formula": "MnSiO3", "space_group": "P-1", "share_of_atoms": 0.625, "formation_energy_eV_per_atom": -2.711, "structure_is_from": "the Materials Project"}, {"formula": "Al2SiO5", "space_group": "P-1", "share_of_atoms": 0.2, "formation_energy_eV_per_atom": -3.299, "structure_is_from": "the Materials Project"}, {"formula": "MnAl2O4", "space_group": "Fd-3m", "share_of_atoms": 0.175, "formation_energy_eV_per_atom": -3.024, "structure_is_from": "the Materials Project"}], "energy_above_that_mixture_meV_per_atom": -19}, "measured": ["Measured at 298 K: a = 11.615 Å (Rodehorst et al., American Mineralogist 87, 542, 2002; COD 9002692). The relaxed volume is 0.2% larger. In the measured cell, the relaxed fractional coordinates put every atom within 0.01 Å of its measured place.", "The measured enthalpy of formation is −2.951 eV per atom, at 298 K, from phase equilibria, taken here to be of the form with space group Ia-3d (assessed by Dachs et al., Geochimica et Cosmochimica Acta, 2009).", "The measured bulk modulus is 177.6 GPa, at 298 K, from compression and elasticity data (assessed by Angel et al., Contributions to Mineralogy and Petrology, 2022).", "The measured standard entropy is 16.77 J/(K·mol of atoms), at 298 K, by relaxation calorimetry (Dachs et al., Geochimica et Cosmochimica Acta, 2009).", "The measured refractive index is 1.8, for sodium light, at 298 K, by matching an immersion liquid, on fine grains (Skinner, 1956).", "The measured elastic constants are C₁₁ = 310 GPa, C₁₂ = 114 GPa and C₄₄ = 95 GPa, extrapolated from a composition of 95% spessartine, at room temperature, by Brillouin scattering, on a single crystal (quoted by Erba et al., Physics and Chemistry of Minerals, 2014).", "A measured enthalpy of formation is usually for about 298 K, and from the elements in their standard states. It includes zero-point motion and the heat that the compound and its elements take up from 0 K, which a calculated formation energy leaves out.", "Measured: density 4.19 g/cm³ (spessartine garnet).", "Measured: density 4.15 g/cm³ (spessartine garnet).", "Measured: density 4.15 g/cm³ (spessartine, natural gem mineral).", "Measured: formation enthalpy -5693.6 kJ/mol (spessartine, 298 K).", "Measured: formation enthalpy -5695 kJ/mol (polycrystal).", "Measured: volume 9.78 Å³/atom (156 K, diffraction).", "Measured: volume 9.79 Å³/atom (261 K, diffraction)."], "structure": {"cell": {"a": 11.623}, "sites": [["Mn", "24c", 0.125, 0, 0.25], ["Al", "16a", 0, 0, 0], ["Si", "24d", 0.375, 0, 0.25], ["O", "96h", 0.0352, 0.0475, 0.6522]], "relaxed_in": "r²SCAN+U (U = 1.7 eV on Mn)", "before_relaxation": {"source": "a measured one from the Crystallography Open Database", "space_group": "Ia-3d", "cell": {"a": 11.615}, "sites": [["Mn", "24c", 0.125, 0, 0.25], ["Al", "16a", 0, 0, 0], ["Si", "24d", 0.375, 0, 0.25], ["O", "96h", 0.0348, 0.0479, 0.6523]]}}, "notes_on_the_results": {"notes": ["Through its 8 O, Mn shares edges with 4 Mn, 4 Al and 2 Si, and corners with 4 Si. Through its 6 O, Al shares edges with 6 Mn, and corners with 6 Si. Through its 4 O, Si shares edges with 2 Mn, and corners with 4 Mn and 4 Al.", "The formation energy is relative to Mn's fitted energy, fcc Al, diamond Si and O₂'s fitted energy.", "The relaxed crystal is itself among the listed phases, one from the Materials Project, and the Materials Project or the COD lists a sample in its space group.", "The magnetic order is undecided, since the lowest states are too close to rank with confidence.", "The gap depends on the order: in r²SCAN+U and on the same k-points, another state, with a net moment of 5.0 μB per formula unit, has a gap that is 0.10 eV narrower.", "Occupations of the d shells' natural orbitals, out of 1 for each spin, with U = 1.7 eV on Mn: Mn, majority 1.00 × 5 and minority 0.08, 0.06, 0.05, 0.03, 0.01.", "The band gap is indirect, from H to Γ. The least direct gap lies at Γ."]}, "run_times": {"relaxation_and_ground_state": ["The learned potential PET-OMat, first guess at the structure, which DFT may not use (80 atoms): 19 s on 4 vCPUs (Intel Xeon).", "r²SCAN+U single point, 3 runs (80 atoms, spin-polarised): from 78 s (3×3×3 k-mesh) to 7.1 min (4×4×4 k-mesh) on 4 vCPUs (Intel Xeon), summing to 12 min.", "r²SCAN+U single point, 22 runs (spin-polarised, light settings): from 18 s to 1.8 min (both of those: 80 atoms, 3×3×3 k-mesh) on 16 vCPUs (AMD EPYC), summing to 17 min.", "r²SCAN+U single point, 2 runs (80 atoms, 4×4×4 k-mesh, spin-polarised): 4 to 5 s each on one H100 GPU.", "r²SCAN+U relaxation (80 atoms, 3×3×3 k-mesh, spin-polarised, 6 steps): 5 s on one H100 GPU.", "r²SCAN+U single point with band energies (80 atoms, 4×4×4 k-mesh, bands at 14 k-points, spin-polarised): 6 s on one H100 GPU.", "r²SCAN+U single point with band energies (80 atoms, 4×4×4 k-mesh, bands at 8 k-points, spin-polarised): 88 s on 16 vCPUs (Intel Xeon).", "Together these used 5.7 vCPU-hours and 19 s of an H100."]}}